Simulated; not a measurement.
{"formula": "Sr2Pt4Zn3Sb", "space_group": "P-4m2", "property": "orbital make-up of the electronic states", "method": {"name": "r²SCAN, with Löwdin's projections of the states", "program": "our DFT code", "known_error": "In our tests on 61 crystals, our DFT code and VASP agreed within 0.05 eV on a centre and 1 point on a share nine times in ten, but another choice of orbitals often changes a share by 10 to 60% of itself, and typically moves a centre by 0.1 eV, or by 0.3 for an early metal's d and 0.7 for a metal's p."}, "notes": ["Our DFT code projects the states on free atoms' orbitals, made orthogonal by Löwdin's method, and our own script averages over energy, so counts and shares are approximate.", "A shell's centre is the mean energy of the middle 80% of its filled states, over all its element's atoms, and its marks are the means around their 10% and 90% points. Its count includes its share of the bonds, so a formally empty shell has one too.", "In our tests against measurement (in arXiv:1505.05245 and arXiv:2007.11150), r²SCAN put the d states of Zn and Cd 1.6 to 3.2 eV too high.", "Energies are from the Fermi level, and states are counted down to −12 eV, or −17 for Zn 3d, Sb 5s and Sb 5p. A shell may have gaps between its marks, so its centre is a mean and needn't be a level. Weight in a distant band can pull a mark far out, and the centre too.", "Densities of states are of both spins, and are converged to about 5%, except beside narrow peaks and in dips. Those at the Fermi level are averaged over about 0.1 eV, so beside a steep edge they take in its tail.", "The rest of the states lies in shells that aren't named, such as most elements' outer s, or in no orbital, as between the atoms. Most metals' empty p shells aren't projected on, so their neighbours' counts and shares take in part of that weight.", "The empty d shell of Sr is projected on for the shares, and not for the counts.", "The d shell of Sr is wide enough to take in part of the neighbours' states, so its weight at the Fermi level can be too high.", "These states are calculated without spin–orbit coupling, which would split Pt 5d and Sb 5p."], "values": {"filled_shells": {"Pt 5d": {"electrons_per_atom": 9.3, "centre_eV": -3.16, "lower_mark_eV": -5.1, "upper_mark_eV": -1.8}, "Zn 3d": {"electrons_per_atom": 10.0, "centre_eV": -7.18, "lower_mark_eV": -7.5, "upper_mark_eV": -6.5}, "Sb 5s": {"electrons_per_atom": 1.7, "centre_eV": -10.04, "lower_mark_eV": -11.4, "upper_mark_eV": -2.7}, "Sb 5p": {"electrons_per_atom": 3.8, "centre_eV": -3.98, "lower_mark_eV": -6.9, "upper_mark_eV": -0.4}}, "states_at_the_fermi_level_per_eV_per_atom": 0.32, "mean_states_per_eV_per_atom_in_ranges_from_the_fermi_level": {"−1.5 to 0 eV": 0.37, "−0.3 to 0 eV": 0.4, "0 to 0.3 eV": 0.34, "0 to 1.5 eV": 0.36}, "shares_at_the_fermi_level_percent": {"Pt 5d": 25, "Sb 5p": 20, "Sr 4d": 18, "Sb 5s": 1, "Zn 3d": 1, "the rest": 35}, "states_at_the_fermi_level_per_eV_per_atom_of_its_element": {"Sr 4d": 0.29, "Pt 5d": 0.2, "Zn 3d": 0.008, "Sb 5s": 0.029, "Sb 5p": 0.65}}, "structure": {"cell": {"a": 4.392, "c": 10.529}, "sites": [["Sr", "2g", 0, 0.5, 0.2354], ["Pt", "1a", 0, 0, 0], ["Pt", "1b", 0.5, 0.5, 0], ["Pt", "2g", 0, 0.5, 0.6353], ["Zn", "1c", 0.5, 0.5, 0.5], ["Zn", "2g", 0, 0.5, 0.8748], ["Sb", "1d", 0, 0, 0.5]], "relaxed_in": "r²SCAN", "starting_structure": "a calculated one from the Alexandria database"}, "ground_state": {"method": "r²SCAN", "program": "our DFT code", "energy_above_hull_meV_per_atom": 99, "magnetic_order": "none"}, "notes_on_the_results": {"notes": ["Within 1.5 eV of the Fermi level the density of states, per eV and atom and averaged over about 0.1 eV, is highest (0.53) at −0.40 eV. Within 1.5 eV of the Fermi level it is lowest (0.24) at −0.75 eV."]}, "run_times": {"this_property": ["Our DFT code, r²SCAN single point with density of states, 2 runs (10 atoms, 256 k-points, 1,575-point k-mesh for the density of states): 23 to 33 s each on 16 vCPUs (AMD EPYC).", "Of these, the runs added for the analysis of the shells (methods run: r²SCAN) used 6.1 vCPU-minutes.", "Of these, the runs added for the analysis of the Fermi level (methods run: r²SCAN) used 8.8 vCPU-minutes.", "A calculation may also rest on runs that weren't added for it."]}}